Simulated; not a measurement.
{"formula": "NpF4", "space_group": "C2/c", "property": "phonon spectrum", "method": {"name": "harmonic phonons by finite displacements in r²SCAN", "program": "The DFT code for the forces and phonopy 4.13 for the interpolation, with our own scripts for the force constants and sums", "known_error": "Our tests against measurement had no spectrum whose electrons changed their state."}, "notes": ["Wavevectors q are in the reciprocal axes of the conventional cell.", "The vibrations are calculated without spin–orbit coupling, which can shift them with such heavy atoms.", "We haven't tested the vibrations of any compound of Np, Pu, Am or Cm against measurement.", "The remaining notes are on the crystal's structure and ground state.", "A partly filled 5f shell has several states in r²SCAN, and a calculation can end in one that is up to 0.1 eV per atom above the lowest, with another gap and another ranking of the magnetic orders.", "The ground state's moments on neptunium are the spins alone, without the orbital moments that spin–orbit coupling brings. The real moments on neptunium, and their order, may be quite different, or they may vanish.", "r²SCAN puts the filled 5f levels of neptunium too high and the empty ones too low, so the real gap may be much wider than r²SCAN's, as it was by 1.5 to 2 eV in our tests of three dioxides.", "With spin–orbit coupling a gap in r²SCAN is usually too narrow, so it needn't be nearer the real one than the gap without.", "r²SCAN can choose the wrong magnetic order, or give one to a crystal that really has none."], "caution": "Some of these results are doubtful; see the notes after them.", "values": {"has_imaginary_modes": null, "highest_frequency_cm-1": null, "mean_frequency_cm-1": null, "zero_point_energy_meV_per_atom": null, "vibrational_entropy_J_per_K_mol_atoms": null, "isochoric_heat_capacity_J_per_K_mol_atoms": null}, "structure": {"cell": {"a": 12.68, "b": 10.819, "c": 8.328, "beta": 126.7}, "sites": [["Np", "4e", 0, 0.2152, 0.25], ["Np", "8f", 0.2061, 0.4276, 0.8313], ["F", "4c", 0.25, 0.25, 0], ["F", "4e", 0, 0.601, 0.25], ["F", "8f", 0.1068, 0.2943, 0.5726], ["F", "8f", 0.1202, 0.0557, 0.454], ["F", "8f", 0.1218, 0.3777, 0.2898], ["F", "8f", 0.1218, 0.1511, 0.1479], ["F", "8f", 0.2103, 0.4692, 0.106]], "relaxed_in": "r²SCAN", "starting_structure": "a calculated one from the Materials Project"}, "ground_state": {"method": "r²SCAN", "program": "dft", "energy_above_hull_meV_per_atom": 0, "magnetic_order": "antiferromagnetic"}, "notes_on_the_results": {"notes": ["The spectrum isn't settled, since shifts of the atoms by about 0.003 Å changed the energy or the moments by more than harmonic forces allow.", "So the following numbers, which the forces give all the same, don't count as values. They may be far off, and show neither that the crystal is stable nor that it would distort. They were found by frozen waves at 6 distinct wavevectors, interpolated by phonopy from a superlattice that is at least 16 Å across. The lowest mode is 35 cm⁻¹ at q = (1/2, 1/2, 0).", "At Γ the optical modes are at 48, 56, 57, 71, 80, 84, 85, 86, 86, 88, 98, 105, 106, 108, 114, 115, 117, 125, 126, 127, 134, 138, 138, 140, 142, 148, 151, 156, 157, 165, 168, 169, 173, 173, 179, 181, 185, 186, 193, 197, 197, 200, 207, 215, 216, 220, 223, 223, 228, 232, 243, 244, 248, 254, 256, 262, 263, 269, 272, 277, 282, 295, 296, 317, 320, 324, 329, 329, 329, 336, 337, 341, 354, 354, 355, 359, 363, 366, 373, 375, 384, 389, 546, 555, 576, 580 and 591 cm⁻¹. The whole spectrum's top is 602 cm⁻¹.", "On the zone's boundary, where a wave doubles the cell, the lowest mode at each point is 35 cm⁻¹ at q = (1/2, 1/2, 0), 44 cm⁻¹ at q = (1, 0, 1/2), 46 cm⁻¹ at q = (1/2, 1/2, 1/2), 49 cm⁻¹ at q = (0, 0, 1/2) and 52 cm⁻¹ at q = (1, 0, 0). The softest has 80% of its kinetic energy on Np and 20% on F. F moves furthest.", "With every imaginary mode taken as a real one of the same size, the sums over the zone give a mean frequency of 229 cm⁻¹, a zero-point energy of 42.7 meV per atom, and at 298 K an entropy of 28.2 and a heat capacity of 22.1 J/(K·mol of atoms). The lowest gap in the spectrum runs from 299 to 314 cm⁻¹."]}, "run_times": {"this_property": ["r²SCAN single point, 211 runs (spin-polarised): from 4.6 min (30 atoms, 4×4×4 k-mesh) to 67 min (60 atoms, 32 k-points) on 16 vCPUs, summing to 101 h.", "r²SCAN single point, 4 runs (60 atoms, 32 k-points, spin-polarised): 21 to 41 min each on 32 vCPUs (Intel Xeon), summing to 1.9 h.", "r²SCAN single point, with its SCF unconverged, 54 runs (60 atoms, 32 k-points, spin-polarised): 19 to 59 min each on 16 vCPUs, summing to 38 h.", "PBEsol+U single point, 2 runs (30 atoms, 24 k-points, spin-polarised): 2.9 to 8.5 min each on 4 vCPUs (Intel Xeon).", "PBEsol+U single point (30 atoms, 100 k-points, spin-polarised): 6.1 min on 16 vCPUs (Intel Xeon).", "PBEsol+U search for the lowest filling of the orbitals (30 atoms, 2×2×2 k-mesh, spin-polarised, light settings): 6.7 min on 4 vCPUs (Intel Xeon).", "PBEsol+U relaxation (30 atoms, 24 k-points, spin-polarised, 7 steps): 6.8 min on 16 vCPUs (Intel Xeon).", "PBEsol+U single point with band energies, 3 runs (30 atoms, 100 k-points, spin-polarised): from 3.6 min (bands at 30 k-points) to 5.8 min (bands at 27 k-points) on 16 vCPUs (Intel Xeon), summing to 14 min.", "PBEsol+U DFPT permittivity and Born charges with their ground state, with its SCF unconverged, 2 runs (30 atoms, 24 k-points, spin-polarised): 17 to 70 min each on 16 vCPUs (Intel Xeon).", "phonopy, phonon spectrum and thermal properties from given force constants (30 atoms): 4 s on 4 vCPUs (AMD EPYC).", "Together these used 2319 vCPU-hours."]}}